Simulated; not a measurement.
{"formula": "SrNiPtSi2", "space_group": "I-4m2", "property": "orbital make-up of the electronic states", "method": {"name": "r²SCAN, with Löwdin's projections of the states", "program": "our DFT code", "known_error": "In our tests on 61 crystals, our DFT code and VASP agreed within 0.05 eV on a centre and 1 point on a share nine times in ten, but another choice of orbitals often changes a share by 10 to 60% of itself, and typically moves a centre by 0.1 eV, or by 0.3 for an early metal's d and 0.7 for a metal's p."}, "notes": ["Our DFT code projects the states on free atoms' orbitals, made orthogonal by Löwdin's method, and our own script averages over energy, so counts and shares are approximate.", "A shell's centre is the mean energy of the middle 80% of its filled states, over all its element's atoms, and its marks are the means around their 10% and 90% points. Its count includes its share of the bonds, so a formally empty shell has one too.", "Energies are from the Fermi level, and states are counted down to −12 eV, or −17 for Si 3p. A shell may have gaps between its marks, so its centre is a mean and needn't be a level. Weight in a distant band can pull a mark far out, and the centre too.", "Densities of states are of both spins, and are converged to about 5%, except beside narrow peaks and in dips. Those at the Fermi level are averaged over about 0.1 eV, so beside a steep edge they take in its tail.", "The rest of the states lies in shells that aren't named, such as most elements' outer s, or in no orbital, as between the atoms. Most metals' empty p shells aren't projected on, so their neighbours' counts and shares take in part of that weight.", "The empty d shell of Sr is projected on for the shares, and not for the counts.", "The d shell of Sr is wide enough to take in part of the neighbours' states, so its weight at the Fermi level can be too high.", "These states are calculated without spin–orbit coupling, which would split Pt 5d."], "values": {"filled_shells": {"Ni 3d": {"electrons_per_atom": 8.9, "centre_eV": -2.08, "lower_mark_eV": -3.3, "upper_mark_eV": -0.8}, "Pt 5d": {"electrons_per_atom": 9.0, "centre_eV": -4.44, "lower_mark_eV": -6.3, "upper_mark_eV": -2.0}, "Si 3p": {"electrons_per_atom": 3.2, "centre_eV": -3.55, "lower_mark_eV": -6.3, "upper_mark_eV": -0.7}}, "states_at_the_fermi_level_per_eV_per_atom": 0.55, "mean_states_per_eV_per_atom_in_ranges_from_the_fermi_level": {"−1.5 to 0 eV": 0.56, "−0.3 to 0 eV": 0.61, "0 to 0.3 eV": 0.53, "0 to 1.5 eV": 0.4}, "shares_at_the_fermi_level_percent": {"Si 3p": 30, "Ni 3d": 28, "Sr 4d": 15, "Pt 5d": 15, "the rest": 12}, "states_at_the_fermi_level_per_eV_per_atom_of_its_element": {"Sr 4d": 0.43, "Ni 3d": 0.76, "Pt 5d": 0.41, "Si 3p": 0.42}}, "structure": {"cell": {"a": 4.158, "c": 10.159}, "sites": [["Sr", "2a", 0, 0, 0], ["Ni", "2c", 0, 0.5, 0.25], ["Pt", "2d", 0, 0.5, 0.75], ["Si", "4e", 0, 0, 0.3677]], "relaxed_in": "r²SCAN", "starting_structure": "a calculated one from the Alexandria database"}, "ground_state": {"method": "r²SCAN", "program": "our DFT code", "energy_above_hull_meV_per_atom": 102, "magnetic_order": "none"}, "notes_on_the_results": {"notes": ["Within 1.5 eV of the Fermi level the density of states, per eV and atom and averaged over about 0.1 eV, is highest (0.77) at −1.15 eV. It stays above half of that from −1.33 to +0.78 eV. Within 1.5 eV of the Fermi level it is lowest (0.24) at the upper end of that range."]}, "run_times": {"this_property": ["Our DFT code, r²SCAN single point with density of states, 2 runs (5 atoms, 9×9×9 k-mesh, 17×17×17 k-mesh for the density of states): 1.9 min each on 4 vCPUs (Intel Xeon).", "Of these, the runs added for the analysis of the shells (methods run: r²SCAN) used 7.8 vCPU-minutes.", "Of these, the runs added for the analysis of the Fermi level (methods run: r²SCAN) used 7.7 vCPU-minutes.", "A calculation may also rest on runs that weren't added for it."]}}